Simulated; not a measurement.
{"formula": "CsPbYO3", "space_group": "P2_1/m", "property": "relaxed structure and formation energy", "method": {"name": "r²SCAN+rVV10", "program": "dft", "known_error": "On layered crystals in our tests, it missed measured formation enthalpies by 0.08 eV per atom and volumes by 1.9% on average. Its competing phases and elements may have used any of our builds. Put on one zero, their energies agreed within 0.13 meV per atom in nine of ten, but about one magnetic run in fifty ended in another state."}, "notes": ["The values with spin–orbit coupling rest on a further run, with no atom moved. All the others leave it out. In our tests on four compounds of Pb, formation energies lay 0.12 eV per atom below measured enthalpies on average without the coupling, and 0.03 below with it.", "The hull is built from a list of measured and predicted phases of these elements, in the same method. Most of those were relaxed by a learned potential and then loosely by DFT, which in a few left the potential's cell as it was.", "In our tests the cohesive energies of 22 transition metals missed by 0.4 eV per atom on average, and a compound carries its elements' errors in proportion.", "Without spin–orbit coupling, which lowers free atoms of Tl, Pb, Bi and Po, the cohesive energy is too high.", "A label such as O1 counts that element's sites, in the structure's order.", "The formation energy is relative to bcc Cs, fcc Pb, hcp Y (ferromagnetic in r²SCAN+rVV10, unlike the real metal; the moments lower that metal by about 40 meV per Y atom) and O₂ molecules.", "Our list of phases has no other structure of this formula, so none was compared.", "The gap in r²SCAN+rVV10 is typically 20 to 30% too narrow, by our tests."], "values": {"formation_energy_eV_per_atom": -2.419, "energy_above_hull_meV_per_atom": 50, "cohesive_energy_eV_per_atom": 5.21, "band_gap_eV": 2.97, "gap_is_direct": true, "least_direct_gap_eV": 2.97, "density_g_per_cm3": 6.71, "volume_Å3_per_atom": 19.68, "magnetic_order": "none", "formation_energy_with_spin_orbit_eV_per_atom": -2.385, "band_gap_with_spin_orbit_eV": 2.89, "least_direct_gap_with_spin_orbit_eV": 2.89, "dimensions_of_bonding": 3, "is_polar": false, "nearest_neighbours_Å": {"Pb–O": 2.19, "Y–O": 2.26, "Cs–O": 2.98}, "neighbours": {"Cs": "6 O at 2.98 to 3.39 Å", "Pb": "3 O (1 at 2.19 and 2 at 2.29 Å) [distorted PbO₃ trigonal pyramid]", "Y": "6 O at 2.26 to 2.32 Å [YO₆ octahedron, angles 80 to 101°]", "O1": "2 Pb at 2.29 Å, 1 Y at 2.31 Å and 2 Cs at 3.03 Å", "O2": "1 Pb at 2.19 Å, 2 Y at 2.32 Å and 1 Cs at 2.98 Å", "O3": "3 Y (1 at 2.26 and 2 at 2.29 Å) and 3 Cs (2 at 3.12 and 1 at 3.39 Å)"}, "shortest_distances_of_other_pairs_Å": {"Y–Y": 3.41, "Pb–Y": 3.42, "Cs–Cs": 3.53, "Pb–Pb": 3.53, "Cs–Pb": 3.84, "Cs–Y": 3.97}, "lowest_mixture_of_other_formulas": [{"formula": "Cs2Pb2O3", "space_group": "I2_13", "share_of_atoms": 0.583, "formation_energy_eV_per_atom": -1.432, "structure_is_from": "the Materials Project"}, {"formula": "Y2O3", "space_group": "Ia-3", "share_of_atoms": 0.417, "formation_energy_eV_per_atom": -3.922, "structure_is_from": "the Materials Project"}], "energy_above_that_mixture_meV_per_atom": 50}, "structure": {"cell": {"a": 7.307, "b": 3.53, "c": 9.189, "beta": 94.79}, "sites": [["Cs", "2e", 0.0988, 0.25, 0.1824], ["Pb", "2e", 0.7306, 0.25, 0.4571], ["Y", "2e", 0.4195, 0.25, 0.8492], ["O", "2e", 0.1719, 0.25, 0.6751], ["O", "2e", 0.4939, 0.25, 0.2935], ["O", "2e", 0.6683, 0.25, 0.0135]], "relaxed_in": "r²SCAN+rVV10", "before_relaxation": {"source": "a calculated one from the Alexandria database", "space_group": "P2_1/m", "cell": {"a": 7.494, "b": 3.575, "c": 10.189, "beta": 95.32}, "sites": [["Cs", "2e", 0.1197, 0.25, 0.1879], ["Pb", "2e", 0.7251, 0.25, 0.416], ["Y", "2e", 0.411, 0.25, 0.8667], ["O", "2e", 0.1694, 0.25, 0.6978], ["O", "2e", 0.5025, 0.25, 0.2609], ["O", "2e", 0.6666, 0.25, 0.0064]]}}, "notes_on_the_results": {"notes": ["DFT reaches this structure both by itself and after a learned potential has taken the relaxation's first steps. No distortion of lower symmetry was looked for, except any that an order of spins or orbitals brings, so the crystal may be unstable against one.", "Through its 3 O, Pb shares edges with 2 Y, and corners with 2 Pb (Pb–O–Pb 101°). Through its 6 O, Y shares edges with 2 Pb and 4 Y. That count leaves out Cs.", "The strongest bonds, judged by their lengths, form a three-dimensional network only if contacts that aren't among the listed neighbours are counted too, of which the shortest is Cs–Pb at 3.87 Å.", "No moments survive from a start with parallel spins.", "The band gap is direct, at the zone-boundary point k = (0, 0, 0.5). Here k is in the reciprocal axes of the conventional cell."]}, "run_times": {"relaxation_and_ground_state": ["The learned potential PET-MAD, first guess at the structure, which DFT may not use (12 atoms): 23 s on 4 vCPUs (Intel Xeon).", "r²SCAN+rVV10 single point, 3 runs (12 atoms): from 10 s (30 k-points) to 33 s (36 k-points, spin-polarised) on 4 vCPUs (Intel Xeon), summing to 65 s.", "r²SCAN+rVV10 single point (12 atoms, 160 k-points): 9 s on 16 vCPUs (Intel Xeon).", "r²SCAN+rVV10 relaxation, 2 runs (12 atoms): 8 s (30 k-points, 2 steps) and 18 s (48 k-points, 10 steps) on 16 vCPUs (Intel Xeon).", "r²SCAN+rVV10 relaxation (12 atoms, 24 k-points, 7 steps): 22 s on 4 vCPUs (Intel Xeon).", "r²SCAN+rVV10 single point with band energies (12 atoms, 40 k-points, bands at 92 k-points): 16 s on 16 vCPUs (Intel Xeon).", "r²SCAN+rVV10 single point with band energies (12 atoms, 40 k-points, bands at 12 k-points): 19 s on 4 vCPUs (Intel Xeon).", "r²SCAN+rVV10+SOC single point with band energies (12 atoms, 30 k-points, bands at 13 k-points): 21 s on 16 vCPUs (Intel Xeon).", "Together these used 28 vCPU-minutes."]}}